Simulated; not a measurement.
{"formula": "RaTiO3", "space_group": "Pm-3m", "property": "spin–orbit splittings at the band edges", "method": {"name": "r²SCAN with spin–orbit coupling", "program": "dft", "known_error": "In our tests on 11 semiconductors with no atom heavier than tellurium, r²SCAN's split-off energies were typically 5% under the measured ones (in Carrier and Wei, arXiv:cond-mat/0403409), while its gaps are usually too narrow, and its spin splittings have had only one test against measurement (Sakano et al., arXiv:1205.3005)."}, "notes": ["The bands, and so the gap, were made self-consistent with spin–orbit coupling, with no atom moved.", "The crystal has an inversion, which with time reversal keeps every level twofold, so no band's spins are split.", "The remaining notes are on the crystal's structure and ground state.", "Nearly all the compounds of Ra from which the hull is built are copies of like elements' compounds, so a missing competing phase is likelier than usual.", "The gap in r²SCAN is typically 20 to 30% too narrow, by our tests.", "With spin–orbit coupling a gap in r²SCAN is usually too narrow, so it needn't be nearer the real one than the gap without."], "caution": "The crystal's structure or ground state is in some doubt; see the notes after the results.", "values": {"r²SCAN_gap_without_the_coupling_eV": 2.05, "r²SCAN_gap_with_the_coupling_eV": 1.85, "valence_top_at": "Γ", "conduction_bottom_at": "Γ", "valence_split_off_energy_eV": 0.46, "valence_spin_splitting_meV": 0, "valence_spin_splitting_coefficient_α_eV_Å": 0, "conduction_split_off_energy_eV": 0.036, "conduction_spin_splitting_meV": 0, "conduction_spin_splitting_coefficient_α_eV_Å": 0}, "structure": {"cell": {"a": 4.05}, "sites": [["Ra", "1a", 0, 0, 0], ["Ti", "1b", 0.5, 0.5, 0.5], ["O", "3c", 0, 0.5, 0.5]], "relaxed_in": "r²SCAN", "starting_structure": "a guess, made by putting other elements into another crystal's structure, with its cell estimated from like compounds, by learned potentials and a fit to DFT's volumes"}, "ground_state": {"method": "r²SCAN", "program": "dft", "energy_above_hull_meV_per_atom": 28, "magnetic_order": "none"}, "notes_on_the_results": {"notes": ["Without the coupling, the valence edge at Γ is a threefold level. With it, the edge there is fourfold, counting spins, and a twofold level lies 461 meV lower, which is the split-off energy.", "Without the coupling, the conduction edge at Γ is a threefold level. With it, the edge there is fourfold, counting spins, and a twofold level lies 36 meV higher, which is the split-off energy.", "The remaining notes are on the crystal's structure and ground state.", "The crystal lies 28 meV per atom above another structure of this formula, one built by analogy with a form of BaTiO₃, in space group Amm2."]}, "run_times": {"this_property": ["r²SCAN+SOC single point with band energies (5 atoms, 128 k-points, with a search for the band edges over many further k-points): 30 s on 4 vCPUs (Intel Xeon)."]}}